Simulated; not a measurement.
{"formula": "Hg2Br3F", "space_group": "C2/m", "property": "orbital make-up of the electronic states", "method": {"name": "r²SCAN+rVV10, with Löwdin's projections of the states", "program": "our DFT code", "known_error": "In our tests on 61 crystals, our DFT code and VASP agreed within 0.05 eV on a centre and 1 point on a share nine times in ten, but another choice of orbitals often changes a share by 10 to 60% of itself, and typically moves a centre by 0.1 eV, or by 0.3 for an early metal's d and 0.7 for a metal's p."}, "notes": ["Our DFT code projects the states on free atoms' orbitals, made orthogonal by Löwdin's method, and our own script averages over energy, so counts and shares are approximate.", "A shell's centre is the mean energy of the middle 80% of its filled states, over all its element's atoms, and its marks are the means around their 10% and 90% points. Its count includes its share of the bonds, so a formally empty shell has one too.", "What a shell has below the lowest energy that is counted, as in the 2s bands of N, O and F, is left out, so its count can be short.", "Energies are from the valence-band top, and states are counted down to −12 eV, or −17 for Hg 5d. A shell may have gaps between its marks, so its centre is a mean and needn't be a level. Weight in a distant band can pull a mark far out, and the centre too.", "The shares of the highest filled and the lowest empty state are means over any states that are degenerate with them. Those within 0.3 eV can differ, since a flatter band nearby can outweigh that state.", "These states are calculated without spin–orbit coupling, which would split Br 4p and Hg 5d.", "The remaining notes are on the crystal's structure and ground state.", "The gap of a halide in r²SCAN+rVV10 is typically 25 to 35% too narrow, by our tests."], "caution": "Some of these results are doubtful; see the notes after them.", "values": {"filled_shells": {"Hg 5d": {"electrons_per_atom": 9.9, "centre_eV": -5.35, "lower_mark_eV": -6.1, "upper_mark_eV": -3.7}, "Br 4p": {"electrons_per_atom": 5.5, "centre_eV": -1.51, "lower_mark_eV": -4.2, "upper_mark_eV": -0.3}, "F 2p": {"electrons_per_atom": 5.7, "centre_eV": -2.75, "lower_mark_eV": -5.5, "upper_mark_eV": -1.2}}, "shares_within_0.3_eV_of_the_valence_band_top_percent": {"Br 4p": 82, "Hg 5d": 9, "F 2p": 6, "the rest": 2}, "shares_within_0.3_eV_of_the_conduction_band_bottom_percent": {"Br 4p": 33, "Hg 5d": 4, "F 2p": 3, "the rest": 60}, "shares_of_the_highest_filled_state_percent": {"Br 4p": 85, "Hg 5d": 9, "F 2p": 4, "the rest": 3}, "shares_of_the_lowest_empty_state_percent": {"Br 4p": 31, "Hg 5d": 4, "F 2p": 3, "the rest": 62}}, "structure": {"cell": {"a": 15.659, "b": 4.231, "c": 12.72, "beta": 122.65}, "sites": [["Hg", "4i", 0.2142, 0, 0.3564], ["Hg", "4i", 0.2598, 0, 0.871], ["Br", "4i", 0.1186, 0, 0.9054], ["Br", "4i", 0.1286, 0, 0.4759], ["Br", "4i", 0.4011, 0, 0.8315], ["F", "4i", 0.292, 0, 0.2617]], "relaxed_in": "r²SCAN+rVV10", "starting_structure": "a calculated one from the Alexandria database"}, "ground_state": {"method": "r²SCAN+rVV10", "program": "our DFT code", "energy_above_hull_meV_per_atom": 31, "magnetic_order": "none"}, "notes_on_the_results": {"notes": ["The rest of the states lies in shells that aren't named, such as most elements' outer s, or in no orbital, as between the atoms. At the conduction-band bottom it is so large that the named shells are a poor description. Most metals' empty p shells aren't projected on, so their neighbours' counts and shares take in part of that weight."]}, "run_times": {"this_property": ["Our DFT code, r²SCAN+rVV10 single point with density of states (12 atoms, 7×7×7 k-mesh, 14×14×14 k-mesh for the density of states): 2.7 min on 16 vCPUs (Intel Xeon)."]}}